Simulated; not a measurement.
{"material": "amorphous SiO₂/largely crystalline HfO₂ with an oxide layer of 75% Ge and 25% Sr", "family": "dipole layers between amorphous silica and largely crystalline hafnia", "design": {"dopant": "Ge", "codopant": "Sr", "share": 25}, "added_cations_1e14_per_cm2": {"Ge": 5.44, "Sr": 1.81}, "method": "Learned potentials made this structure. NEP89 quenched the two films, and PET-MAD relaxed them, and then, with every mass set to 25 u, melted the middle of the stack at 5000 K, held it at 3200 K for 4.5 ps, cooled it to 1400 K in 9 ps and then to 100 K, and relaxed it. r²SCAN at 500 eV (PAW, Γ point, dipole correction) then relaxed it for up to 12 steps, towards 0.12 eV/Å. Atoms tagged 0 stayed where the potentials put them, and those tagged 2 moved as one body. The undoped stacks' and crystalline oxides' values were calculated beforehand in the DFT code, with the same PAW files. A threshold shift is the vacuum step of a blank, which is the same stack with a layer of HfO₂, less this stack's.", "check_against_measurements": "This method missed its check: for six elements, differences between mean shifts were 0.32 V off, where 0.25 was allowed and predicting no change gives 0.44. That supports a large change's direction, and not its size. The other quantities are unchecked. No measured shift was compared for Ge. Measured with Sr alone, in other stacks: the most negative of five caps of unknown dose (Kirsch et al., Applied Physics Letters, 2008), whose shifts were 0.25 to 0.6 V in size (Sivasubramani et al., VLSI Symposium 2007).", "limits": "There is no silicon channel, gate metal or fixed charge, and the layer was put at the interface by hand. The potentials have no explicit long-range electrostatics. PET-MAD's energies favour large dipoles more than r²SCAN's do, so it probably exaggerates differences between layers. The slab's free faces can set its gap. The melt's height is fixed by an assumed volume for each oxide, which the added thickness mostly repeats.", "note": "This is one small glass. Its step scatters from glass to glass by 0.6 to 1.2 V, depending on the layer, so only the mean of many is a prediction. A state's shares are as the DFT code divides it among the atoms, and another division would give other shares.", "zero_of_the_shifts": "The blank only adds HfO₂ to HfO₂, which should shift nothing, yet its vacuum step lies 0.26 ± 0.05 V from that of the stack with no layer, for an unknown cause. So the zero of these shifts is unsure by about that much, and those from the blank were mostly more negative than the measured ones.", "threshold_shift_of_all_cells_V": {"mean": -0.5, "standard_error": 0.07, "cells": 128, "mean_from_the_stack_with_no_layer": -0.235}, "r2SCAN": {"vacuum_step_hafnia_less_silica_eV": -1.034, "slab_gap_eV": 3.72, "highest_filled_state_shares": {"O": 0.96, "Si": 0.0, "Hf": 0.04, "Ge": 0.0, "Sr": 0.0}, "lowest_empty_state_shares": {"O": 0.56, "Si": 0.03, "Hf": 0.24, "Ge": 0.16, "Sr": 0.01}, "threshold_shift_V": -0.305, "largest_force_left_eV_per_angstrom": 0.078, "dopants": {"Ge": {"effective_coordination_number": 4.47, "oxygen_bond_angstrom": 1.8, "share_of_its_oxygens_on_Si": 0.29, "share_of_its_oxygens_on_Hf": 0.71}, "Sr": {"effective_coordination_number": 4.71, "oxygen_bond_angstrom": 2.48, "share_of_its_oxygens_on_Si": 0.8, "share_of_its_oxygens_on_Hf": 0.3}}, "Si_O_Si_bridges": 41, "oxygens_on_one_Si": 14, "O_O_bonds": 0}, "structure_from_the_learned_potentials": {"cell_angstrom": [10.5, 10.5, 30.0], "elements": "O Si O O O O Si O O O Si O O O Si O O Si O Si O Si O O O Si O Si Si O Si Si O O O O Si O O O O O Si O O O O O Si Si Si Si O O O O O O O O Si O O Si Si Si O O Si O Si O Hf O O O Hf Hf Hf O O O Hf Hf O O O Hf Hf O O Hf O O O O Hf O O Hf Hf Hf O O O O O O Hf O Hf O O O O O Hf O Hf Hf O Hf O Hf O O O O O O Hf O Hf O O O O O Hf Hf O O O O Ge Sr O O O Ge O O O O Sr O Ge Ge Ge O O O O O O Ge", "tags": "1010111101100101101110101000101111011100001000010010101001000001011011002222222111221221121211111221122211222111212121212121212122112212121112111111111111111111111111", "positions_angstrom": [[4.136, 7.62, 18.584], [9.276, 6.598, 9.2], [5.054, 0.963, 14.658], [2.996, 5.014, 5.483], [5.402, 2.365, 10.507], [6.798, 7.493, 11.557], [1.537, 4.126, 13.312], [1.35, 9.693, 11.111], [1.563, 6.036, 7.214], [8.833, 6.246, 10.711], [0.032, 9.63, 12.137], [9.256, 2.443, 7.768], [2.486, 1.594, 9.208], [9.313, 8.752, 11.416], [8.118, 1.306, 7.657], [6.695, 0.321, 11.569], [4.267, 4.594, 18.062], [5.619, 5.34, 8.754], [3.424, 0.865, 11.469], [2.134, 0.53, 10.462], [0.622, 5.242, 14.06], [3.418, 9.474, 7.737], [7.788, 2.749, 11.311], [8.483, 7.932, 8.682], [4.747, 3.528, 15.383], [4.455, 5.193, 6.186], [5.246, 6.572, 5.824], [1.819, 4.564, 6.551], [1.399, 1.316, 15.073], [4.248, 5.209, 7.844], [4.039, 2.4, 11.341], [1.343, 3.152, 10.496], [4.696, 6.714, 12.69], [0.899, 4.026, 11.82], [0.328, 7.123, 9.147], [5.355, 5.536, 10.334], [8.454, 7.438, 11.747], [0.48, 8.095, 15.868], [0.644, 3.569, 9.055], [4.739, 2.2, 7.9], [10.146, 8.079, 6.773], [4.772, 8.794, 7.162], [5.866, 6.133, 11.742], [6.522, 4.073, 8.235], [7.016, 1.912, 6.623], [3.622, 9.763, 9.34], [6.17, 6.789, 8.282], [0.396, 8.592, 13.481], [5.922, 2.996, 7.144], [5.887, 7.631, 6.909], [6.844, 1.584, 10.601], [8.675, 8.676, 7.256], [9.955, 0.416, 12.801], [8.685, 10.321, 7.305], [0.963, 1.63, 10.916], [0.257, 4.085, 6.448], [2.465, 3.141, 7.072], [8.282, 10.195, 18.621], [2.119, 8.528, 7.59], [7.323, 1.287, 9.071], [10.026, 3.853, 7.901], [3.101, 0.407, 7.004], [5.366, 3.873, 5.884], [5.167, 2.501, 14.196], [0.922, 7.451, 7.653], [7.501, 3.627, 12.623], [8.889, 4.094, 13.226], [9.201, 5.213, 8.301], [3.611, 6.353, 13.894], [4.33, 2.825, 12.874], [3.167, 1.871, 7.752], [7.318, 8.254, 6.419], [9.743, 2.422, 22.987], [8.388, 9.426, 24.448], [3.138, 5.922, 24.458], [8.388, 5.922, 24.449], [9.756, 5.921, 22.98], [7.087, 4.17, 24.086], [9.756, 9.423, 22.979], [9.59, 5.992, 20.772], [8.104, 1.16, 16.662], [10.486, 2.506, 18.472], [1.841, 7.672, 24.087], [7.093, 7.673, 24.079], [1.636, 7.167, 18.406], [8.33, 0.686, 22.497], [5.938, 2.424, 24.515], [4.051, 0.733, 20.231], [10.223, 4.133, 20.125], [3.08, 4.165, 22.506], [2.204, 10.489, 14.428], [1.834, 0.674, 24.094], [6.732, 7.569, 19.922], [4.34, 9.139, 20.736], [6.141, 0.451, 19.773], [9.541, 4.872, 18.339], [9.481, 9.911, 16.983], [0.686, 2.422, 24.517], [5.609, 4.17, 22.702], [3.288, 6.222, 17.204], [3.503, 4.124, 20.272], [4.504, 5.923, 22.985], [0.36, 4.17, 22.704], [5.948, 5.928, 24.507], [3.691, 0.054, 18.275], [9.573, 2.338, 20.881], [3.092, 7.674, 22.503], [5.608, 0.676, 22.703], [4.492, 2.424, 22.994], [4.62, 2.558, 20.946], [8.242, 0.793, 20.406], [4.459, 5.966, 20.743], [5.949, 9.421, 24.509], [9.418, 7.871, 18.254], [5.619, 7.674, 22.691], [9.304, 9.509, 20.841], [7.087, 0.675, 24.086], [5.977, 9.972, 16.961], [4.503, 9.424, 22.987], [0.044, 6.375, 17.4], [3.13, 2.425, 24.475], [2.422, 8.99, 18.701], [8.331, 4.163, 22.498], [8.696, 3.075, 17.42], [0.697, 5.926, 24.511], [0.813, 9.978, 17.872], [3.137, 9.425, 24.459], [7.7, 2.187, 18.986], [0.36, 0.677, 22.704], [3.079, 0.686, 22.508], [8.665, 7.734, 20.163], [2.037, 0.012, 19.99], [1.835, 4.17, 24.094], [8.38, 2.424, 24.466], [1.609, 4.532, 20.068], [0.37, 7.673, 22.694], [9.642, 3.464, 15.742], [8.343, 7.675, 22.493], [1.575, 1.378, 18.317], [4.254, 0.124, 16.331], [3.004, 8.858, 16.38], [0.696, 9.42, 24.51], [6.996, 4.108, 17.03], [6.752, 2.722, 13.775], [9.585, 4.764, 14.652], [8.019, 0.592, 14.015], [10.5, 0.756, 15.675], [4.151, 6.274, 15.422], [1.518, 2.655, 14.111], [6.773, 0.722, 17.999], [8.608, 9.043, 15.34], [2.961, 2.383, 19.273], [1.633, 5.398, 16.654], [2.39, 1.549, 16.414], [4.852, 9.325, 11.351], [2.987, 3.442, 10.695], [9.604, 7.811, 14.59], [1.864, 8.796, 14.89], [5.365, 3.569, 17.036], [2.936, 4.97, 13.4], [2.769, 7.748, 13.824], [8.69, 7.016, 13.289], [6.608, 4.948, 12.484], [9.278, 6.256, 15.618], [5.321, 1.856, 17.452], [5.014, 7.577, 20.135]]}, "structure_after_r2SCAN": {"cell_angstrom": [10.5, 10.5, 30.0], "elements": "O Si O O O O Si O O O Si O O O Si O O Si O Si O Si O O O Si O Si Si O Si Si O O O O Si O O O O O Si O O O O O Si Si Si Si O O O O O O O O Si O O Si Si Si O O Si O Si O Hf O O O Hf Hf Hf O O O Hf Hf O O O Hf Hf O O Hf O O O O Hf O O Hf Hf Hf O O O O O O Hf O Hf O O O O O Hf O Hf Hf O Hf O Hf O O O O O O Hf O Hf O O O O O Hf Hf O O O O Ge Sr O O O Ge O O O O Sr O Ge Ge Ge O O O O O O Ge", "tags": "1010111101100101101110101000101111011100001000010010101001000001011011002222222111221221121211111221122211222111212121212121212122112212121112111111111111111111111111", "positions_angstrom": [[4.218, 7.997, 18.413], [9.276, 6.598, 9.2], [5.099, 1.238, 14.544], [2.996, 5.014, 5.483], [5.382, 2.435, 10.416], [6.76, 7.635, 11.335], [1.569, 4.435, 13.227], [1.242, 9.913, 11.026], [1.563, 6.036, 7.214], [8.83, 6.32, 10.723], [-0.102, 9.813, 12.005], [9.256, 2.443, 7.768], [2.486, 1.594, 9.208], [9.271, 8.89, 11.216], [8.118, 1.306, 7.657], [6.679, 0.493, 11.605], [4.346, 4.973, 17.905], [5.619, 5.34, 8.754], [3.399, 1.027, 11.491], [2.057, 0.748, 10.543], [0.636, 5.546, 13.942], [3.418, 9.474, 7.737], [7.729, 2.954, 11.222], [8.483, 7.932, 8.682], [4.787, 3.826, 15.265], [4.455, 5.193, 6.186], [5.246, 6.572, 5.824], [1.819, 4.564, 6.551], [1.458, 1.603, 14.925], [4.248, 5.209, 7.844], [4.05, 2.542, 11.283], [1.366, 3.372, 10.502], [4.68, 6.991, 12.53], [0.96, 4.369, 11.718], [0.328, 7.123, 9.147], [5.31, 5.549, 10.315], [8.396, 7.611, 11.622], [0.5, 8.439, 15.728], [0.644, 3.569, 9.055], [4.739, 2.2, 7.9], [10.146, 8.079, 6.773], [4.772, 8.794, 7.162], [5.832, 6.3, 11.639], [6.522, 4.073, 8.235], [7.016, 1.912, 6.623], [3.622, 9.763, 9.34], [6.17, 6.789, 8.282], [0.328, 8.816, 13.331], [5.922, 2.996, 7.144], [5.887, 7.631, 6.909], [6.839, 1.703, 10.578], [8.675, 8.676, 7.256], [9.745, 0.58, 12.625], [8.685, 10.321, 7.305], [0.988, 1.897, 11.032], [0.257, 4.085, 6.448], [2.465, 3.141, 7.072], [8.368, 10.532, 18.484], [2.119, 8.528, 7.59], [7.323, 1.287, 9.071], [10.026, 3.853, 7.901], [3.101, 0.407, 7.004], [5.366, 3.873, 5.884], [5.216, 2.784, 14.104], [0.922, 7.451, 7.653], [7.508, 3.873, 12.526], [8.911, 4.436, 13.007], [9.201, 5.213, 8.301], [3.618, 6.652, 13.753], [4.385, 3.074, 12.768], [3.167, 1.871, 7.752], [7.318, 8.254, 6.419], [9.879, 2.819, 22.781], [8.524, 9.822, 24.242], [3.274, 6.318, 24.251], [8.524, 6.318, 24.243], [9.892, 6.317, 22.774], [7.223, 4.566, 23.88], [9.892, 9.82, 22.772], [9.718, 6.392, 20.56], [8.146, 1.479, 16.513], [10.568, 2.832, 18.266], [1.977, 8.068, 23.881], [7.229, 8.069, 23.872], [1.722, 7.531, 18.23], [8.466, 1.082, 22.291], [6.074, 2.82, 24.309], [4.145, 1.144, 20.046], [10.319, 4.514, 19.931], [3.216, 4.561, 22.3], [2.14, 10.765, 14.197], [1.97, 1.07, 23.888], [6.837, 7.964, 19.742], [4.406, 9.51, 20.525], [6.22, 0.814, 19.608], [9.645, 5.204, 18.129], [9.577, 10.216, 16.86], [0.822, 2.819, 24.311], [5.745, 4.566, 22.496], [3.366, 6.619, 17.028], [3.607, 4.501, 20.061], [4.64, 6.319, 22.779], [0.496, 4.566, 22.498], [6.084, 6.324, 24.301], [3.714, 0.365, 18.118], [9.703, 2.716, 20.685], [3.228, 8.071, 22.297], [5.744, 1.073, 22.496], [4.628, 2.82, 22.788], [4.741, 2.963, 20.738], [8.355, 1.176, 20.221], [4.576, 6.351, 20.549], [6.085, 9.817, 24.302], [9.513, 8.227, 18.083], [5.755, 8.07, 22.485], [9.448, 9.892, 20.655], [7.223, 1.071, 23.88], [6.037, 10.285, 16.848], [4.639, 9.82, 22.78], [0.142, 6.73, 17.224], [3.266, 2.822, 24.269], [2.494, 9.337, 18.701], [8.467, 4.56, 22.292], [8.768, 3.403, 17.243], [0.833, 6.322, 24.305], [0.914, 10.292, 17.775], [3.273, 9.822, 24.253], [7.795, 2.552, 18.821], [0.496, 1.073, 22.497], [3.215, 1.082, 22.302], [8.769, 8.129, 19.99], [2.112, 0.429, 19.879], [1.971, 4.566, 23.887], [8.516, 2.82, 24.26], [1.704, 4.893, 19.846], [0.506, 8.069, 22.488], [9.612, 3.74, 15.506], [8.479, 8.071, 22.287], [1.66, 1.708, 18.142], [4.307, 0.368, 16.202], [3.083, 9.139, 16.141], [0.832, 9.816, 24.304], [7.061, 4.452, 16.888], [6.813, 2.99, 13.722], [9.57, 5.075, 14.466], [7.86, 0.765, 13.933], [10.578, 1.087, 15.594], [4.231, 6.623, 15.246], [1.55, 2.954, 13.982], [6.85, 1.058, 17.844], [8.62, 9.338, 15.278], [3.056, 2.739, 19.079], [1.73, 5.756, 16.477], [2.501, 1.802, 16.222], [4.821, 9.465, 11.294], [3.014, 3.576, 10.59], [9.564, 8.112, 14.468], [1.879, 9.083, 14.726], [5.434, 3.903, 16.907], [2.978, 5.239, 13.312], [2.731, 8.013, 13.631], [8.538, 7.364, 13.209], [6.565, 5.173, 12.471], [9.317, 6.559, 15.464], [5.389, 2.193, 17.343], [5.123, 7.958, 19.939]]}, "run_times": ["melt and quench of 2 cells with the learned potential PET-MAD, 64 runs (166 atoms): 2,012 to 7,295 s each on 4 vCPUs (AMD EPYC, Intel Xeon).", "r²SCAN relaxation, 128 runs (166 atoms): 103 to 1,021 s each on 16 vCPUs (AMD EPYC, Intel Xeon).", "HSE06 single point, 4 runs (166 atoms): 735 to 802 s each on 16 vCPUs (AMD EPYC, Intel Xeon)."]}